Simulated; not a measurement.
{"formula": "TbBS3", "space_group": "Pna2_1", "property": "electronic permittivity and Born charges", "method": {"name": "HSE06 perturbation theory, with the ions held, on the structure from r²SCAN", "program": "our DFT code", "known_error": "In our tests of HSE06 on 19 crystals without moments, the electronic permittivity was typically 2% from the measured one, and at worst 35% too low, but no tested crystal had 4f in the core."}, "notes": ["The indices and the reflectance, at normal incidence, hold well below the gap and above the vibrations, and the polarisability is by Clausius and Mossotti's relation. A single permittivity is a mean over directions, and the single index and the reflectance follow from the mean electronic permittivity. The principal indices are listed lowest first, and the birefringence is their spread.", "Tensors have x along a and y in the plane of a and b, and a Born tensor is that of the atom at its site's listed position, with a row for each direction of the field. An element's sites are numbered in the structure's order.", "The structure's stability wasn't tested in HSE06.", "The remaining notes are on the crystal's structure and ground state.", "Tb is calculated as trivalent, with its 4f electrons held in the core, so their moment and levels are left out. Its PAW file is pslibrary's, regenerated with an added f projector that was set by agreement with VASP.", "The gap in r²SCAN is usually too narrow, but the 4f levels that are left out, above all Pr's and Tb's, can really lie inside a wide gap, and make the real one narrower still."], "caution": "Some of these results are doubtful; see the notes after them.", "values": {"electronic_permittivity": 5.95, "refractive_index": 2.44, "principal_refractive_indices": [2.394, 2.454, 2.467], "birefringence": 0.073, "reflectance_below_the_gap": 0.175, "electronic_polarisability_Å3_per_formula_unit": 14.3, "electronic_permittivity_tensor": [[5.73, 0, 0], [0, 6.02, 0], [0, 0, 6.08]], "born_charges_e": [{"site": "Tb", "mean": 3.97, "tensor": [[3.89, -0.07, -0.36], [-0.07, 4.07, -0.54], [0.1, -0.47, 3.95]]}, {"site": "B", "mean": 1.72, "tensor": [[1.41, -0.9, 0.89], [-0.72, 1.93, 0.31], [0.82, 0.7, 1.83]]}, {"site": "S1", "mean": -1.93, "tensor": [[-2.25, -0.4, 0.77], [-0.34, -2.0, -0.07], [0.79, 0.02, -1.53]]}, {"site": "S2", "mean": -1.92, "tensor": [[-1.27, 0.52, 0.07], [0.53, -1.99, -0.1], [-0.11, -0.29, -2.52]]}, {"site": "S3", "mean": -1.84, "tensor": [[-1.78, -0.35, 0], [-0.34, -2.02, -0.52], [0.07, -0.55, -1.74]]}]}, "structure": {"cell": {"a": 7.192, "b": 6.145, "c": 8.729}, "sites": [["Tb", "4a", 0.1213, 0.0535, 0], ["B", "4a", 0.1419, 0.6022, 0.1679], ["S", "4a", 0.0088, 0.373, 0.5041], ["S", "4a", 0.1746, 0.8274, 0.3014], ["S", "4a", 0.2079, 0.8656, 0.6955]], "relaxed_in": "r²SCAN", "starting_structure": "a measured one from the Crystallography Open Database"}, "ground_state": {"method": "r²SCAN", "program": "our DFT code", "energy_above_hull_meV_per_atom": 15, "magnetic_order_without_4f_moments": "none"}, "notes_on_the_results": {"notes": ["The field's k-mesh was a little too coarse. So HSE06's response is corrected by two thirds of the change that r²SCAN shows from that mesh to a converged one, since HSE06's electronic permittivity changed by about that share in our tests. Uncorrected, the mean electronic permittivity is 5.90."]}, "run_times": {"this_property": ["Our DFT code, HSE06 single point (20 atoms, 18 k-points): 80 s on 16 vCPUs (AMD EPYC).", "Our DFT code, HSE06 DFPT permittivity and Born charges with their ground state (20 atoms, 18 k-points): 11 min on 32 vCPUs (AMD EPYC).", "Our DFT code, r²SCAN DFPT permittivity and Born charges with their ground state, 2 runs (20 atoms): 70 s (18 k-points) and 3.9 min (54 k-points, 360-point k-mesh for the field's response in a reduced basis) on 16 vCPUs (AMD EPYC).", "Together these used 7.6 vCPU-hours."]}}